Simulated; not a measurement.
{"series": "Scattering at OsAl(110), with one point defect in a cell", "what_changes": "the defect", "about": "These values are gathered from the members' own records, and the series may have further members that aren't given here. A pair of members is compared in the methods that have both. The methods disagree on it if two put it in opposite orders, each by more than any stated margin, and it's otherwise too close to tell if one is within that margin. Signs are counted likewise. A percentage is null where the mean size is within the margin. Agreement between methods doesn't show that they're right.", "quantities": [{"quantity": "drift_lost", "methods_and_checks": ["Plane-wave PAW DFT in the DFT code gave the probabilities with which the face reflects each Bloch state at the Fermi level of a half-infinite crystal into each other one. Boltzmann's equation then gave what that costs a current along the face, with the crystal's own band velocities and one mean free path for all states. Nothing is fitted. Structures were relaxed in r²SCAN (with rVV10 under a sheet), in cells about 1 nm wide, but for steps and ordered layers. A learned potential first relaxed any defects and roughness, and annealed or melted any cover that was laid at random, which may have ordered. All methods share those structures. Faces and their endings were chosen by their geometry, and not by their energies. drift_lost is 0 for a face that keeps every electron's velocity along it, and 1 for a diffuse one, and it passes 1 where electrons are turned back. One minus it is the specularity that gives a thick film the same resistivity under Fuchs' boundary condition on this crystal's own Fermi surface. That isn't the one that the free-electron formula would fit, nor the share that keeps its wavevector. The added resistivity times the thickness is for one such face on a film that is much thicker than the mean free path, and doesn't depend on that path. Both are means over the current's directions in the face, unless one is named. A point defect's cross-section is the rise in drift_lost over the flat bare face's, times the area for each defect. The atoms are frozen. Left out are roughness on scales beyond the cell, any conduction by surface states or by a covering layer itself, collisions while an electron lingers at the face, and a thin film's own quantised bands. This method missed its lab check. The main method differed from 14 measured rises in resistivity of thin single-crystal films, of 6 elemental metals, by a factor of 1.8 on average (all too low), with a guessed roughness or cover and the other face diffuse. In the one magnet it was over fourfold too low. It differed from 12 measured effects of covering or roughening a face by a factor of 2.0 on average, and on differences between one metal's covers did hardly better than predicting none. Nearly all of those measurements are from one laboratory. No compound has a firm check. Earlier calculations of scattering at faces missed too. For adsorbates in eight small cells, a cutoff of 570 eV, a thicker slab and a denser self-consistent mesh each moved drift_lost by at most 1.5%, four times the summed k-points by at most 3% (but one bare face's by 7%), and a deeper and finer relaxation by at most 6%. Cells 1.5 times as wide moved it by at most 3% for four rough faces and by +13% for an oxidised one, and raised four lone adsorbates' cross-sections by 0 to 23%. A smearing of 0.2 eV can itself change a face's reflections. Quantum wave packets, in tight-binding models fitted to DFT, were run on wide unrelaxed films 4 to 10 nm thick, with a lifetime of 15 fs. Their rise over the bulk's resistivity was the following multiple of this model's for the same finite film: 1.07 to 1.4 for rough Cu(111) and Cu(100), 1.4 to 1.6 for rough Rh(111), 1.6 to 2.4 for rough Mo(100), 0.8 to 0.9 for flat Cu(111), 1.2 to 1.3 for flat Rh(111), and 1.6 to 1.9 for flat Mo(100). On flat Cu(100) they gave a rise of 2 to 4%, where this model gives under 0.5%."], "members": [{"member": "flat and bare", "note": "In this cell the flat bare face is reconstructed, with its outermost atoms 0.16 Å rms off the crystal's period. It may differ in another cell or when warm.", "r²SCAN": 0.579, "PBEsol": 0.578, "LAK": 0.556, "PBEsol+SOC": 0.474}, {"member": "one adsorbed C in the cell", "note": "It has one in each 102 Å². In this cell the flat bare face is reconstructed, with its outermost atoms 0.16 Å rms off the crystal's period. It may differ in another cell or when warm.", "r²SCAN": 0.652, "PBEsol": 0.671, "LAK": 0.63, "PBEsol+SOC": 0.564}, {"member": "one adsorbed Cl in the cell", "note": "It has one in each 102 Å². In this cell the flat bare face is reconstructed, with its outermost atoms 0.16 Å rms off the crystal's period. It may differ in another cell or when warm.", "r²SCAN": 0.678, "PBEsol": 0.68, "LAK": 0.673, "PBEsol+SOC": 0.606}, {"member": "one adsorbed F in the cell", "note": "It has one in each 102 Å². In this cell the flat bare face is reconstructed, with its outermost atoms 0.16 Å rms off the crystal's period. It may differ in another cell or when warm.", "r²SCAN": 0.755, "PBEsol": 0.772, "LAK": 0.75, "PBEsol+SOC": 0.706}, {"member": "one adsorbed H in the cell", "note": "It has one in each 102 Å². In this cell the flat bare face is reconstructed, with its outermost atoms 0.16 Å rms off the crystal's period. It may differ in another cell or when warm.", "r²SCAN": 0.642, "PBEsol": 0.647, "LAK": 0.625, "PBEsol+SOC": 0.555}, {"member": "one adsorbed N in the cell", "note": "It has one in each 102 Å². In this cell the flat bare face is reconstructed, with its outermost atoms 0.16 Å rms off the crystal's period. It may differ in another cell or when warm.", "r²SCAN": 0.698, "PBEsol": 0.709, "LAK": 0.69, "PBEsol+SOC": 0.667}, {"member": "one adsorbed O in the cell", "note": "It has one in each 102 Å². In this cell the flat bare face is reconstructed, with its outermost atoms 0.16 Å rms off the crystal's period. It may differ in another cell or when warm.", "r²SCAN": 0.681, "PBEsol": 0.696, "LAK": 0.67, "PBEsol+SOC": 0.639}], "agreement": {"margin": 0.02, "all methods": {"on_each_member's_sign": {"agree": 7, "disagree": 0}, "on_each_pair's_order": {"agree": 16, "disagree": 0, "too_close_to_tell": 5}}, "PBEsol against r²SCAN": {"on_each_member's_sign": {"agree": 7, "disagree": 0}, "on_each_pair's_order": {"agree": 16, "disagree": 0, "too_close_to_tell": 5}, "mean_difference": 0.00971, "mean_absolute_difference_as_percent_of_the_mean_size": 1.5, "mean_absolute_difference_in_changes_between_members_as_percent_of_their_mean_size": 14.9}, "LAK against r²SCAN": {"on_each_member's_sign": {"agree": 7, "disagree": 0}, "on_each_pair's_order": {"agree": 17, "disagree": 0, "too_close_to_tell": 4}, "mean_difference": -0.013, "mean_absolute_difference_as_percent_of_the_mean_size": 1.9, "mean_absolute_difference_in_changes_between_members_as_percent_of_their_mean_size": 14.5}, "PBEsol+SOC against r²SCAN": {"on_each_member's_sign": {"agree": 7, "disagree": 0}, "on_each_pair's_order": {"agree": 17, "disagree": 0, "too_close_to_tell": 4}, "mean_difference": -0.0677, "mean_absolute_difference_as_percent_of_the_mean_size": 10.1, "mean_absolute_difference_in_changes_between_members_as_percent_of_their_mean_size": 52.6}}}]}